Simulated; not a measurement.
{"formula": "Y3Sc2Al3", "space_group": "Immm", "property": "plasma frequency and Fermi velocity", "method": {"name": "r²SCAN", "program": "The DFT code and BoltzTraP2 26.3.1", "known_error": "In our tests on 28 metals, its plasma frequencies missed the measured ones by 13% in the median and were mostly too high, most of all in the magnets Fe and FeSn, at 1.7 and 2.6 times the measured."}, "notes": ["BoltzTraP2 interpolated the bands from 523 irreducible k-points. The sums over the Fermi surface are at 300 K, without spin–orbit coupling. The plasma frequency is Drude's, unscreened. All electrons are taken to have one mean free path λ, which isn't calculated. Correlations that make electrons heavier are left out."], "values": {"plasma_frequency_eV": 3.01, "rms_fermi_velocity_1e5_m_per_s": 3.56, "resistivity_times_mean_free_path_1e-16_ohm_m2": 20.3, "lowest_plasma_frequency_eV": 2.27, "highest_plasma_frequency_eV": 3.63, "resistivity_times_mean_free_path_along_best_axis_1e-16_ohm_m2": 13.8, "resistivity_times_mean_free_path_along_worst_axis_1e-16_ohm_m2": 36.7}, "structure": {"cell": {"a": 3.564, "b": 5.122, "c": 20.924}, "sites": [["Y", "2a", 0, 0, 0], ["Y", "4j", 0.5, 0, 0.3772], ["Sc", "4i", 0, 0, 0.2349], ["Al", "2c", 0.5, 0.5, 0], ["Al", "4j", 0.5, 0, 0.1253]], "relaxed_in": "r²SCAN", "starting_structure": "a calculated one from the Alexandria database"}, "ground_state": {"method": "r²SCAN", "program": "dft", "energy_above_hull_meV_per_atom": 39, "magnetic_order": "none"}, "notes_on_the_results": {"notes": ["The plasma frequency is 3.63 eV along b, 2.98 along a and 2.27 along c, with a root mean square of 3.01. On their own k-mesh, these sums have 0.65 states per eV and atom at the Fermi level.", "The resistivity times λ is 13.8 × 10⁻¹⁶ Ω m² along b, 20.6 along a and 36.7 along c, with a harmonic mean of 20.3."]}, "run_times": {"this_property": ["r²SCAN single point with band energies (8 atoms, 336 k-points, bands at 80 k-points): 19 s on 4 vCPUs (AMD EPYC).", "r²SCAN single point with band energies, 4 runs (8 atoms, 336 k-points): from 7 s (bands at 229 k-points) to 14 s (bands at 523 k-points) on 16 vCPUs (AMD EPYC), summing to 43 s.", "BoltzTraP2, band interpolation and Boltzmann transport, 3 runs (8 atoms): from 3 s (5 bands, 80 irreducible k-points) to 5 s (6 bands, 523 irreducible k-points) on 4 vCPUs (Intel Xeon), summing to 12 s.", "Together these used 14 vCPU-minutes."]}}